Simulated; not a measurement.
{"material": "GaN with Ca on 16.7% of the cation sites and Zr on 16.7% of the cation sites, as a (0001) film at 0% biaxial strain", "series": ["GaN with 8 X on cation sites and 8 Zr on cation sites, in a cell of 48 formula units, as a film at 0% strain: the element X changes", "GaN with 8 Ca on cation sites and 8 X on cation sites, in a cell of 48 formula units, as a film at 0% strain: the element X changes", "GaN with n Ca on cation sites and n Zr on cation sites, in a cell of 48 formula units, as a film at 0% strain: the number n changes", "GaN with 8 Ca on cation sites and 8 Zr on cation sites, in a cell of 48 formula units, as a film: the strain changes"], "method": "Plane-wave PAW DFT in our DFT code, with static nuclei, in a neutral periodic cell of 48 formula units, Ga32Ca8Zr8N48. Structures were searched with the learned potential PET-MAD, which also proposed the steps, and relaxed on r²SCAN+rVV10's forces at the k-point (¼, ¼, ¼). Values in r²SCAN, PBEsol and LDA are each relaxed again in that functional, on its own lattice, and HSE06's are single points on the r²SCAN+rVV10 structures. Energies, gaps and charges are taken on four k-points that include Γ, after a search for lower electronic states, which also tries spin in the main method, and in the others if the gap is narrow. A gap is between the last filled and the first empty level there, a defect's included. The smooth cutoff is centred at 570 eV, or 510 eV in HSE06. The film is a bulk cell with no surfaces, whose plane is held at this strain from the same composition's stress-free wurtzite phase (positive is tensile). Its height is free. The cations are in one fixed quasi-random arrangement. Coordinations are Hoppe's effective ones, with their weighted bond lengths. The dopants' and vacancies' sites aren't searched again in the reversed state, so it can differ in energy. Uniform reversal is a climbing elastic band on which the columns of atoms along c are held in step. The atoms are otherwise free. A barrier is its top over the starting state. That top wasn't tested for a second unstable direction, so a lower way may lie beside it. The polarisation is half the charge that a reversal moves along c, by Berry phases. Those phases, and the images' and the reversed state's energies, are at (¼, ¼, ¼). The steepest slope is the field along c at which the band's own path would run downhill throughout. Nothing is relaxed in a field, so it only estimates the intrinsic coercive field. Real films switch by nuclei and moving walls, at lower fields. The free path holds no atoms, and its barrier depends on the cell's size. It was searched with PET-MAD, on which its way between the saddles rests. The other methods have only the saddle that is highest in the main one.", "known_errors": ["The checks against measurements give mean differences, for r²SCAN+rVV10 unless another method is named. Our marks were set beforehand. A value's is in brackets, and changes between compositions or stresses have to be within 50% of their size, with 80% going the right way.", "The polarisation, against the remanent one of AlScN, AlBN, AlYN, AlGdN, GaScN and ZnMgO films: 7% off on 15 values (mark 10%); the changes are 37% off; 6 of 6 go the right way. This met our marks.", "The steepest slope of a uniform reversal's energy against its polarisation, in stress-free cells, against alloy films' coercive fields: 4.0 times as large on 9 values (mark 50%). This missed our marks. In clamped AlScN it's 6 times. Films switch by nuclei and moving walls.", "That slope's relative changes, against those of coercive fields: the changes are 39% off; 12 of 14 go the right way. This met our marks.", "Barriers have no measured values. Other dopants weren't checked, nor the effects of vacancies.", "VASP's r²SCAN+rVV10 differs by 1% on 6 barriers (of 228 meV per formula unit on average).", "In undoped crystals, on 24 barriers (of 409 meV per formula unit on average), the differences from the RPA are 3% for r²SCAN+rVV10, 4% for r²SCAN, 8% for PBEsol, 4% for LDA and 2% for HSE06.", "The free path is searched twice, the second time harder, and the lower sound one is kept. ", "Our DFT code warns that the Berry phases' mesh is coarse, but 2×2×4 k-points changed 7 polarisations by 0.2% at most.", "Another quasi-random arrangement of the dopants changed 12 uniform barriers by 4% on average, and 19 meV per formula unit at most."], "starting_state": {"r²SCAN+rVV10": {"a_A": 3.356, "c_A": 5.291, "c_over_a": 1.577, "mean_u": 0.3861, "least_and_most_buckling_of_a_column_A": [0.31, 0.75], "volume_per_cation_site_A3": 25.8, "by_element": {"Ga": {"coordination": 3.9, "bond_A": 1.963, "bader_charge_e": 1.63}, "Ca": {"coordination": 4.0, "bond_A": 2.289, "bader_charge_e": 1.45}, "Zr": {"coordination": 4.0, "bond_A": 2.069, "bader_charge_e": 2.27}, "N": {"coordination": 3.6, "bond_A": 1.998, "bader_charge_e": -1.71}}, "mean_stress_in_the_plane_GPa": 0.0}, "gap_eV": {"r²SCAN+rVV10": 1.7, "HSE06": 2.49}}, "uniform_reversal": {"by the layered hexagonal structure": {"motion": "Each buckled layer flattens, and buckles the other way.", "barrier_meV_per_formula_unit": {"r²SCAN+rVV10": 328.2, "r²SCAN": 328.6, "PBEsol": 302.0, "LDA": 309.0, "HSE06": 335.5}, "polarisation_uC_per_cm2": {"r²SCAN+rVV10": 113.0, "r²SCAN": 112.9, "PBEsol": 113.2, "LDA": 114.8}, "steepest_slope_as_a_field_there_and_back_MV_per_cm": {"r²SCAN+rVV10": [27.0, 27.6], "r²SCAN": [27.1, 27.6], "PBEsol": [23.7, 25.2], "LDA": [24.4, 25.9]}, "reversed_state's_energy_meV_per_formula_unit": {"r²SCAN+rVV10": -3.9, "r²SCAN": -2.4, "PBEsol": -2.6, "LDA": -4.2}, "r²SCAN+rVV10": {"anions'_mean_travel_against_the_cations_A": 1.198, "effective_charge_of_an_anion_over_that_travel_e": -3.04, "images": {"charge_switched_uC_per_cm2": [0.0, 3.8, 14.1, 34.7, 59.9, 86.1, 113.1, 139.7, 165.8, 190.6, 211.4, 222.2, 226.0], "energy_meV_per_formula_unit": [0.0, 8.7, 44.3, 126.4, 228.7, 302.4, 328.3, 302.8, 229.4, 126.9, 41.5, 4.6, -3.9], "largest_force_left_eV_per_A": 0.06}}, "top": {"r²SCAN+rVV10": {"a_A": 3.356, "c_A": 5.033, "c_over_a": 1.5, "mean_u": 0.5001, "least_and_most_buckling_of_a_column_A": [-0.02, 0.03], "volume_per_cation_site_A3": 24.54, "by_element": {"Ga": {"coordination": 3.2, "bond_A": 1.889, "bader_charge_e": 1.64}, "Ca": {"coordination": 4.2, "bond_A": 2.235, "bader_charge_e": 1.41}, "Zr": {"coordination": 4.0, "bond_A": 2.064, "bader_charge_e": 2.3}, "N": {"coordination": 3.1, "bond_A": 1.935, "bader_charge_e": -1.72}}, "mean_stress_in_the_plane_GPa": -14.8}, "gap_eV": {"r²SCAN+rVV10": 1.83, "HSE06": 2.6}}}}, "lowest_free_path_found": {"search": "PET-MAD relaxed 10 paths, towards 1 reversed state. The one that was kept, by its r²SCAN+rVV10 top, began as the route by the layered hexagonal structure, taken by single columns. It has 19 high summits in PET-MAD, of which r²SCAN+rVV10 refined 1.", "barrier_meV_per_formula_unit": {"r²SCAN+rVV10": 65.6, "r²SCAN": 61.1, "PBEsol": 63.0, "LDA": 67.7, "HSE06": 59.2}, "r²SCAN+rVV10": {"barrier_eV_per_cell": 3.15, "barrier_over_the_lowest_uniform_one": 0.2, "columns_at_the_top": {"under a fifth of the way": 10, "on their way": 3, "over four fifths of the way": 11}}, "top": {"r²SCAN+rVV10": {"a_A": 3.356, "c_A": 5.383, "c_over_a": 1.604, "mean_u": 0.5086, "least_and_most_buckling_of_a_column_A": [-0.76, 0.81], "volume_per_cation_site_A3": 26.25, "by_element": {"Ga": {"coordination": 3.9, "bond_A": 1.954, "bader_charge_e": 1.63}, "Ca": {"coordination": 3.9, "bond_A": 2.316, "bader_charge_e": 1.47}, "Zr": {"coordination": 4.0, "bond_A": 2.076, "bader_charge_e": 2.29}, "N": {"coordination": 3.5, "bond_A": 1.989, "bader_charge_e": -1.71}}, "mean_stress_in_the_plane_GPa": -0.3}, "gap_eV": {"r²SCAN+rVV10": 2.0, "HSE06": 2.78}}}, "changes": {"from": "GaN with Ca on 16.7% of the cation sites and Zr on 16.7% of the cation sites, stress-free", "the barrier to uniform reversal by the layered hexagonal structure, in meV per formula unit": {"r²SCAN+rVV10": 92.6, "r²SCAN": 82.7, "PBEsol": 88.9, "LDA": 95.2, "HSE06": 91.0, "methods_agree_on_the_sign": "yes"}, "the barrier on the lowest free path found, in meV per formula unit": {"r²SCAN+rVV10": 0.1, "r²SCAN": 0.1, "PBEsol": 0.1, "LDA": 0.1, "HSE06": 0.3, "methods_agree_on_the_sign": "too close to tell"}, "the polarisation that reverses by the layered hexagonal structure, in μC/cm²": {"r²SCAN+rVV10": 0.0, "r²SCAN": 0.0, "PBEsol": 0.0, "LDA": 0.1, "methods_agree_on_the_sign": "too close to tell"}}, "r²SCAN+rVV10_structure_at_the_top_by_the_layered_hexagonal_structure": {"cell_A": [[10.067, 0.0, 0.0], [0.0, 11.624, 0.0], [0.0, 0.0, 10.066]], "fractional_positions": {"Ga": "0.0029 0.0235 0.9879; 0.1622 0.2556 0.9704; 0.0000 0.1587 0.2490; 0.9836 0.9980 0.4541; 0.1593 0.2525 0.4691; 0.9899 0.1677 0.6907; 0.1498 0.4177 0.7049; 0.9972 0.6814 0.2085; 0.1635 0.9237 0.2272; 0.9881 0.5020 0.4616; 0.9921 0.6691 0.7266; 0.1571 0.9281 0.7166; 0.3340 0.1641 0.2379; 0.5022 0.4008 0.2370; 0.5114 0.2457 0.4929; 0.3349 0.4947 0.9680; 0.5108 0.7266 0.9458; 0.5009 0.9208 0.2228; 0.5196 0.7457 0.4960; 0.5062 0.9083 0.7193; 0.8381 0.2457 0.9745; 0.6643 0.1590 0.2210; 0.6725 0.9947 0.4791; 0.8252 0.2432 0.4674; 0.6770 0.1597 0.7346; 0.8428 0.4105 0.7157; 0.6671 0.4940 0.9525; 0.8309 0.9269 0.1868; 0.6780 0.5003 0.4930; 0.8276 0.7574 0.4723; 0.6938 0.6702 0.7262; 0.8412 0.9284 0.7542", "Ca": "0.1645 0.4103 0.2225; 0.3331 0.0027 0.9703; 0.3394 0.0011 0.4738; 0.3208 0.1691 0.7129; 0.5093 0.4186 0.7169; 0.3386 0.6688 0.7237; 0.6484 0.9986 0.9664; 0.8306 0.7608 0.9661", "Zr": "0.9978 0.4994 0.9708; 0.1763 0.7633 0.9517; 0.1557 0.7521 0.4847; 0.5030 0.2550 0.9666; 0.3417 0.6685 0.2215; 0.3348 0.4909 0.4752; 0.8262 0.4079 0.2244; 0.6715 0.6645 0.2214", "N": "0.9944 0.9998 0.2248; 0.1642 0.2260 0.2536; 0.9901 0.1618 0.4717; 0.1453 0.4220 0.4543; 0.9995 0.0089 0.7179; 0.1335 0.2637 0.6865; 0.0033 0.1822 0.9690; 0.1743 0.4175 0.9762; 0.9790 0.5213 0.1933; 0.1626 0.7544 0.2215; 0.9815 0.6616 0.4730; 0.1418 0.9153 0.4467; 0.9946 0.5045 0.7399; 0.1458 0.7622 0.7138; 0.0170 0.6683 0.9620; 0.1426 0.9220 0.9973; 0.3371 0.9984 0.2248; 0.4981 0.2433 0.2066; 0.3387 0.1959 0.4724; 0.5218 0.4099 0.4837; 0.3304 0.9750 0.7158; 0.5209 0.2353 0.7535; 0.3212 0.1890 0.9781; 0.4994 0.4284 0.9653; 0.3564 0.4982 0.2524; 0.5074 0.7613 0.2330; 0.3440 0.6731 0.4615; 0.5234 0.9035 0.4966; 0.3100 0.4886 0.6855; 0.5340 0.7413 0.7113; 0.3424 0.6534 0.9880; 0.4856 0.8775 0.9457; 0.6635 0.9961 0.2228; 0.8348 0.2343 0.2376; 0.6638 0.1594 0.4534; 0.8339 0.4119 0.4566; 0.6739 0.9999 0.7229; 0.8285 0.2511 0.7059; 0.6798 0.1798 0.0025; 0.8222 0.4081 0.9857; 0.6552 0.4872 0.2294; 0.8393 0.7638 0.2129; 0.6763 0.6595 0.4483; 0.8308 0.9146 0.4710; 0.7006 0.5117 0.7167; 0.8419 0.7623 0.7252; 0.6604 0.6461 0.9971; 0.8495 0.9433 0.9703"}}, "run_times": ["one route's r²SCAN+rVV10 relaxations and elastic bands in our DFT code, with starts and steps from PET-MAD (96 atoms): 1,123 s on 8 vCPUs (AMD EPYC 9755).", "a search for paths with PET-MAD, and its r²SCAN+rVV10 saddles in our DFT code, 2 runs (96 atoms): 2,694 to 7,296 s each on 16 vCPUs (AMD EPYC 9755, Intel Xeon 6975P-C).", "r²SCAN+rVV10 single points in our DFT code, with a search for lower electronic states and Bader charges (96 atoms): 924 s on 8 vCPUs (AMD EPYC 9755).", "the phases, bands and saddle relaxed again in r²SCAN, in our DFT code, with steps from PET-MAD (96 atoms): 614 s on 8 vCPUs (AMD EPYC 9755).", "r²SCAN single points in our DFT code, with a search for lower electronic states (96 atoms): 368 s on 8 vCPUs (AMD EPYC 9755).", "the phases, bands and saddle relaxed again in PBEsol, in our DFT code, with steps from PET-MAD (96 atoms): 1,361 s on 8 vCPUs (AMD EPYC 9755).", "PBEsol single points in our DFT code, with a search for lower electronic states (96 atoms): 97 s on 8 vCPUs (AMD EPYC 9755).", "the phases, bands and saddle relaxed again in LDA, in our DFT code, with steps from PET-MAD (96 atoms): 1,127 s on 8 vCPUs (AMD EPYC 9755).", "LDA single points in our DFT code, with a search for lower electronic states (96 atoms): 108 s on 8 vCPUs (AMD EPYC 9755).", "HSE06 single points in our DFT code, with a search for lower electronic states (96 atoms): 34 s on one H100.", "r²SCAN+rVV10 single points in our DFT code, with a search for lower electronic states and Berry phases (96 atoms): 679 s on 8 vCPUs (AMD EPYC 9755).", "r²SCAN single points in our DFT code, with a search for lower electronic states and Berry phases (96 atoms): 646 s on 8 vCPUs (AMD EPYC 9755).", "PBEsol single points in our DFT code, with a search for lower electronic states and Berry phases (96 atoms): 144 s on 8 vCPUs (AMD EPYC 9755).", "LDA single points in our DFT code, with a search for lower electronic states and Berry phases (96 atoms): 179 s on 8 vCPUs (AMD EPYC 9755)."]}